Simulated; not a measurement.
{"formula": "Ti3Sn7O20", "space_group": "Cmmm", "property": "point defect", "of": {"defect": "Sb on Sn's site", "site": ["Sn", "4l", 0, 0.5, 0.0995]}, "method": {"name": "HSE06 supercell at one k-point, with the atoms held where r²SCAN left them after a search in PBEsol, and corrected for its size", "program": "VASP 6.6.1, with our DFT code for the band gap and the permittivities, and pydefect 0.10.1 for the correction", "known_error": "Twenty donors' levels were 0.13 eV from measured ones on average, but the eight deeper than 0.1 eV were 0.3 off and the worst 1.2."}, "notes": ["VASP then ran HSE06 on three of the defect's structures and on the perfect cell, with the atoms held. Those are the states that were stable in r²SCAN or might become so, and the hybrid hasn't tested any other charge. The valence-band top is the perfect cell's highest level, moved by r²SCAN's step from its k-point to the true top, and the gap of 3.7 eV is HSE06's by our DFT code. These values leave out spin–orbit coupling, which hardly changes the ground state's gap.", "Only the nearest neighbours are listed, so longer bonds may be left out.", "In such a compound of Ti, HSE06's gap may be too wide as well as too narrow, and the levels' depths err with it.", "The remaining notes are on the crystal's structure and ground state.", "The gap in r²SCAN is typically 20 to 30% too narrow, by our tests."], "values": {"host_band_gap_eV": 3.7, "stable_charges": [1, 0], "transition_levels": [{"charges": "+1/0", "above_valence_band_eV": 3.12, "below_conduction_band_eV": 0.59}]}, "structure": {"cell": {"a": 6.657, "b": 6.662, "c": 15.678}, "sites": [["Ti", "2a", 0, 0, 0], ["Ti", "4l", 0, 0.5, 0.2995], ["Sn", "2c", 0.5, 0, 0.5], ["Sn", "4k", 0, 0, 0.1993], ["Sn", "4k", 0, 0, 0.3975], ["Sn", "4l", 0, 0.5, 0.0995], ["O", "4h", 0.1942, 0, 0.5], ["O", "4i", 0, 0.2972, 0], ["O", "8n", 0, 0.3088, 0.2032], ["O", "8n", 0, 0.3092, 0.3955], ["O", "8o", 0.1912, 0, 0.0959], ["O", "8o", 0.2029, 0, 0.2987]], "relaxed_in": "r²SCAN", "starting_structure": "a calculated one from the Materials Project"}, "ground_state": {"method": "r²SCAN", "program": "our DFT code", "energy_above_hull_meV_per_atom": 30, "magnetic_order": "none"}, "notes_on_the_results": {"notes": ["Charges from +1 to −1 were calculated, in a supercell of 120 atoms whose images lie 9.4 Å apart. There, at one mean-value k-point, away from Γ, VASP relaxed 13 defect structures with PBEsol, and then, with r²SCAN, the best at each charge that the defect held. A relaxation stops, often at its first step in the second functional, once it is predicted to gain under 4 meV more in the first or 8 meV in the second, and that gain is counted. One that runs out of steps may have up to 50 meV left. The size correction (after Kumagai and Oba) uses a static permittivity of 20 to 23 by axis. Of three sites it is on the one that is lowest at a charge of +1, by 0.01 and 0.16 eV in PBEsol. Its other charges were started only there, and on another site its levels may differ. Of the four sites that Sn has, only three were calculated.", "As the Fermi level rises through the gap, the defect's charge goes from +1 to 0. (+1/0) lies 3.12 eV above the valence-band top and 0.59 eV below the conduction-band bottom. No negative state was found to be stable in the gap (though the crossing (0/−1) lies only 0.12 eV inside the conduction band).", "Counting from the valence-band top, the study from r²SCAN's energies, in the same gap, has (+1/0) at 3.10 eV; (0/−1) unsettled at 3.69 eV. That study's energy at a charge of 0 isn't plain r²SCAN's, whose self-interaction tends to spread a carrier. The trapped electron's energy is taken from its orbital, as calculated in the same structure without that carrier.", "At a charge of +1, it has 6 O at 2.00 Å, where Sn had 6 O at 2.06 Å. At a charge of 0, with one unpaired electron and 86% of the atoms' spin on one Ti, it has 6 O at 1.97 to 2.01 Å, where Sn had 6 O at 2.06 Å.", "With self-interaction taken out, the study in r²SCAN traps an electron 0.61 eV from the conduction-band bottom, at a charge of 0. Methods can differ by half an eV or more on such a carrier, even on one structure."]}, "run_times": {"this_property": ["Our DFT code, r²SCAN single point (30 atoms, 32 k-points): 15 s on 4 vCPUs (Intel Xeon 6975P-C).", "Our DFT code, HSE06 single point with band energies (30 atoms, 36 k-points, bands at 2 k-points): 78 s on 16 vCPUs (AMD EPYC 9R45).", "Our DFT code, r²SCAN single point with band energies (30 atoms, 50 k-points, bands at 4 k-points): 11 s on 4 vCPUs (AMD EPYC 9R45).", "Our DFT code, r²SCAN DFPT Γ-point phonons, permittivity and Born charges with their ground state (30 atoms, 50 k-points, further k-points of its own for the field's response): 5.3 min on 4 vCPUs (AMD EPYC 9R45).", "pydefect, finite-size charge corrections, 22 runs: 2 to 8 s each on 4 vCPUs, summing to 71 s.", "Its runs, timed or not, include those on the perfect crystal, and the semilocal search for the defect's structures."]}}